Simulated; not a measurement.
{"formula": "CsMn(CN)3", "space_group": "Fm-3m", "property": "electronic permittivity and Born charges", "method": {"name": "HSE06 perturbation theory, with the ions held, on the structure from r²SCAN", "program": "dft", "known_error": "In our tests of HSE06 on 15 magnetic insulators, beside four in which it gave no value or didn't finish, the electronic permittivity was typically 6% from the measured one, and no crystal's mean error was much over 10%, except in two compounds of Eu, whose values were 20 and 51% too high."}, "notes": ["HSE06, or a U, can also open a gap in a crystal that is really a metal, and an insulator's response then doesn't apply to it.", "The remaining notes are on the crystal's structure and ground state.", "Without a U, r²SCAN can turn an insulating salt or complex with moments into a metal.", "r²SCAN can give a metal moments that are too large, or that the real one lacks, and can choose the wrong order."], "caution": "Some of these results are doubtful; see the notes after them.", "structure": {"cell": {"a": 10.053}, "sites": [["Cs", "8c", 0.25, 0.25, 0.25], ["Mn", "4a", 0, 0, 0], ["Mn", "4b", 0.5, 0.5, 0.5], ["C", "24e", 0.1902, 0, 0], ["N", "24e", 0.3071, 0, 0]], "relaxed_in": "r²SCAN", "starting_structure": "a calculated one from the Materials Project"}, "values": {"electronic_permittivity": null, "refractive_index": null, "principal_refractive_indices": null, "birefringence": null, "reflectance_below_the_gap": null, "electronic_polarisability_Å3_per_formula_unit": null, "electronic_permittivity_tensor": null, "born_charges_e": null}, "ground_state": {"method": "r²SCAN", "program": "dft", "energy_above_hull_meV_per_atom": 95, "magnetic_order": "ferromagnetic"}, "notes_on_the_results": {"notes": ["No permittivity is given. In HSE06 this magnet came out with no gap, or almost none. Its states weren't searched in that functional, so that needn't be the lowest.", "The crystal has no gap in r²SCAN, and a separate run found one of 1.53 eV in HSE06."]}, "run_times": {"this_property": ["HSE06 single point (16 atoms, 3×3×3 k-mesh, spin-polarised): 79 s on 16 vCPUs (Intel Xeon)."]}}